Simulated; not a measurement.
{"formula": "Y3Ru", "space_group": "Pnma", "property": "pair of antisites", "of": {"defect": "Ru and Y on each other's sites", "charge": 0}, "method": {"name": "r²SCAN supercell, relaxed in a fixed cell", "program": "dft", "known_error": "It wasn't checked against measurement; in our tests larger cells changed it by up to 0.52 eV, and may change it by more where the two atoms aren't neighbours or leave their sites."}, "notes": ["Two nearby atoms of unlike elements, from among Ru and Y, were exchanged in a supercell of 48 atoms that repeats every 9.7 Å, and all atoms were relaxed in the fixed cell.", "An element's sites are numbered in the order in which the structure lists them."], "values": {"energy_to_exchange_two_nearby_atoms_eV": 4.28}, "structure": {"cell": {"a": 7.318, "b": 9.211, "c": 6.375}, "sites": [["Y", "4c", 0.0459, 0.25, 0.1329], ["Y", "8d", 0.1748, 0.0657, 0.6707], ["Ru", "4c", 0.386, 0.25, 0.9667]], "relaxed_in": "r²SCAN", "starting_structure": "a calculated one from the Materials Project"}, "ground_state": {"method": "r²SCAN", "program": "dft", "energy_above_hull_meV_per_atom": 0, "magnetic_order": "none"}, "notes_on_the_results": {"notes": ["The cheapest pair that stays exchanged is Ru–Y2 (4.91 Å), whose exchange takes 4.28 eV.", "The mean distance to the atoms that were nearest to each site goes from 2.86 to 3.24 Å with Y on Ru's site (6 Y, which end at 3.06 to 3.47 Å) and from 2.91 to 2.94 Å with Ru on Y2's site (2 Ru, which end at 2.74 to 3.14 Å). The distances that shorten by 0.4 Å or more, to under 3.6 Å, are 1 Ru–Y from 3.58 to 2.68 Å, 2 Ru–Y from 3.55 to 2.82 Å, 1 Ru–Y from 3.80 to 2.96 Å, 2 Y–Y from 3.97 to 3.41 Å, 1 Ru–Y from 3.55 to 3.10 Å, 1 Y–Y from 3.95 to 3.53 Å and 1 more, which may include new bonds. In all, 4 Y and 1 Ru move by 0.6 to 1.0 Å.", "A learned potential (PET-OMat) gave DFT its first guesses, and found no other low minimum by pushing the atoms around this pair, leaving aside any in which it goes back. Also relaxed: Ru–Y1 (4.00 Å), 0.37 eV higher. That comparison is only on the relaxation's coarser k-points. Ru–Y2 (2.97 Å), Ru–Y2 (3.22 Å), Ru–Y1 (2.81 Å), Ru–Y2 (2.85 Å), Ru–Y1 (2.70 Å), Ru–Y2 (5.04 Å) and Ru–Y2 (5.54 Å) don't count, since on relaxing one of the two atoms goes back to its own site, or to another site of its element, or a like atom takes the site that it left. But the exchange of Ru–Y2 (2.97 Å) then leaves another defect, with an atom of Ru 3.7 Å from the nearest Ru site. That takes only about 1.6 eV, on the relaxation's k-points and with no further check, so the crystal may disorder more easily than its swap suggests."]}, "run_times": {"this_property": ["The learned potential PET-OMat, relaxations of a supercell with an antisite pair, 2 runs (48 atoms): 37 s (5 defect positions) and 55 s (4 defect positions) on 16 vCPUs (AMD EPYC).", "r²SCAN relaxation in a fixed cell, 13 runs (48 atoms, 18 k-points): from 71 s (5 steps) to 6.3 min (spin-polarised, 5 steps) on 16 vCPUs (AMD EPYC), summing to 56 min.", "r²SCAN single point, 20 runs: from 80 s (16 atoms, 360 k-points) to 9.1 min (48 atoms, 18 k-points, spin-polarised) on 16 vCPUs (AMD EPYC), summing to 92 min.", "r²SCAN single point (16 atoms, 54 k-points): 25 s on 4 vCPUs (AMD EPYC).", "Together these used 40 vCPU-hours.", "Its runs, timed or not, include those on the perfect crystal."]}}